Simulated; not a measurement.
{"formula": "Na2NpSnSe4", "space_group": "P2/m", "property": "magnetic ground state among collinear orders", "method": {"name": "r²SCAN+rVV10", "program": "dft", "known_error": "On compounds of Ce, Yb and the actinides in our tests, it told rightly whether a magnet has a net moment or is an antiferromagnet in 29 of 41, and gave moments to 30 of 43 that have no magnetic order."}, "notes": ["The moments are spins alone, and a site's is that within a sphere whose radius is about 0.4 of its atom's shortest bond.", "A label such as Se1 counts that element's sites, in the structure's order.", "The values with spin–orbit coupling rest on a further run, with no atom moved and the spins started along c. All the others leave it out. A small change in an actinide's spin doesn't show that the coupling matters little.", "A partly filled 5f shell has several states in r²SCAN, and a calculation can end in one that is up to 0.1 eV per atom above the lowest, with another gap and another ranking of the magnetic orders.", "The moments on neptunium are the spins alone, without the orbital moment, which opposes the spin and is usually as large or larger. The real moments on neptunium, and their order, may be quite different, or they may vanish.", "r²SCAN puts the filled 5f levels of neptunium too high and the empty ones too low, so the real gap may be much wider than r²SCAN's."], "caution": "Some of these results are doubtful; see the notes after them.", "structure": {"cell": {"a": 7.14, "b": 4.188, "c": 7.402, "beta": 109.19}, "sites": [["Na", "1a", 0, 0, 0], ["Na", "1f", 0, 0.5, 0.5], ["Np", "1e", 0.5, 0.5, 0], ["Sn", "1g", 0.5, 0, 0.5], ["Se", "2m", 0.2674, 0, 0.7645], ["Se", "2n", 0.2672, 0.5, 0.2385]], "relaxed_in": "r²SCAN+rVV10", "starting_structure": "a calculated one from the Alexandria database"}, "values": {"magnetic_order": "antiferromagnetic", "kind_of_order_is_decided_in_this_method": true, "net_moment_μB_per_formula_unit": 0.0, "site_moments_μB": {"Np": [3.14, -3.14], "Se1": [0.06, -0.06], "Se2": [0.06, -0.06]}, "with_spin_orbit": {"sizes_of_spin_moments_μB": {"Np": 2.96}}, "without_it_on_the_same_k_points": {"sizes_of_spin_moments_μB": {"Np": 3.14}}, "list_of_orders": [{"order": "the ground state's order (spins opposed in none of the Np–Np pairs at 4.19 Å, all at 7.14 Å and all at 7.40 Å)", "energy_meV_per_magnetic_atom": -6.0}, {"order": "spins opposed in none of the Np–Np pairs at 4.19 Å, none at 7.14 Å and all at 7.40 Å", "energy_meV_per_magnetic_atom": -5.4}, {"order": "spins opposed in none of the Np–Np pairs at 4.19 Å, all at 7.14 Å and none at 7.40 Å", "energy_meV_per_magnetic_atom": -0.4}, {"order": "parallel spins", "energy_meV_per_magnetic_atom": 0}, {"order": "spins opposed in all of the Np–Np pairs at 4.19 Å, all at 7.14 Å and all at 7.40 Å", "energy_meV_per_magnetic_atom": 2.8}]}, "ground_state": {"method": "r²SCAN+rVV10", "program": "dft", "energy_above_hull_meV_per_atom": 21}, "notes_on_the_results": {"notes": ["By their coarse meshes of k-points, the list's energies can be several meV off.", "Spins are parallel out to 4.19 Å, and opposed in all of the Np–Np pairs at 7.14 Å and in all at 7.40 Å. The spins form alternating (1 0 −1) layers, 5.9 Å apart.", "This is the lowest state found from eight collinear starts. The list's distances and energies, per Np, are from rougher runs with fewer k-points, on the structure relaxed from parallel spins. With the full k-points, and relaxed only where that promised a gain, this state lies 5.5 meV per Np below parallel spins. Relaxing this order promised next to no gain, so its structure is the one to which the parallel start relaxed. The list leaves out further states, from +3.1 up."]}}